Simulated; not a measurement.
{"formula": "MgAl2Cl8", "space_group": "C2/c", "property": "Seebeck coefficient against doping and temperature", "of": {"carriers": "holes"}, "method": {"name": "Boltzmann equation at a constant relaxation time, on r²SCAN's bands with spin–orbit coupling and without rVV10", "program": "The DFT code and BoltzTraP2 26.3.1", "known_error": "In our only tests with gaps over 1 eV in r²SCAN, on three oxides and TiCoSb, whose gaps reach 2.2 eV, it fell short of all 14 measured coefficients, typically by a third."}, "notes": ["BoltzTraP2 interpolated the bands from 114 k-points that symmetry leaves distinct, and misses further points near the edges by about 2 meV.", "Each mass is that of one parabolic band with as many holes and the same conductivity or Seebeck coefficient.", "The values without an axis are for grains of all orientations side by side. In so low a symmetry the axes are the conductivity's principal ones, which are found anew at each doping and temperature.", "While one sign of carrier conducts, the coefficient depends on how the relaxation time changes with energy, and not on its length. The second set of values has scattering in proportion to the density of states, which in doped crystals missed measurements by more, nearly always falling short, and sometimes had the wrong sign.", "Doping only moves the Fermi level in the static crystal's bands, which is crude at 10²¹ per cm³. Phonon drag and polarons are left out, and whether the crystal can be so doped or so heated isn't calculated.", "The remaining notes are on the crystal's structure and ground state.", "The gap of a halide in r²SCAN+rVV10 is typically 25 to 35% too narrow, by our tests."], "caution": "Some of these results are doubtful; see the notes after them.", "values": {"net_doping_per_cm3": [1e+18, 1e+19, 1e+20, 1e+21], "seebeck_coefficient_microvolt_per_K": {"300 K": [751, 552, 354, 158], "600 K": [810, 612, 414, 215], "900 K": [843, 644, 446, 247]}, "seebeck_coefficient_with_scattering_by_density_of_states_microvolt_per_K": {"300 K": [716, 518, 320, 127], "600 K": [791, 592, 394, 197], "900 K": [836, 637, 439, 242]}, "seebeck_coefficient_by_axis_microvolt_per_K": {"best conducting": {"300 K": [748, 550, 352, 155], "600 K": [804, 605, 407, 208], "900 K": [835, 636, 438, 239]}, "second": {"300 K": [746, 548, 349, 151], "600 K": [825, 627, 429, 231], "900 K": [854, 656, 457, 258]}, "third": {"300 K": [762, 564, 366, 171], "600 K": [808, 610, 411, 214], "900 K": [847, 648, 450, 253]}}, "conductivity_over_relaxation_time_1e18_per_ohm_m_s": {"300 K": [0.0025, 0.025, 0.25, 2.1], "600 K": [0.0013, 0.013, 0.13, 1.2], "900 K": [0.00087, 0.0087, 0.087, 0.81]}, "conductivity_over_relaxation_time_by_axis_1e18_per_ohm_m_s": {"best conducting": {"300 K": [0.004, 0.04, 0.39, 3.3], "600 K": [0.002, 0.02, 0.2, 1.8], "900 K": [0.0013, 0.013, 0.13, 1.2]}, "second": {"300 K": [0.0018, 0.018, 0.18, 1.5], "600 K": [0.00099, 0.0099, 0.098, 0.91], "900 K": [0.00071, 0.0071, 0.07, 0.67]}, "third": {"300 K": [0.0017, 0.017, 0.17, 1.4], "600 K": [0.00092, 0.0092, 0.091, 0.82], "900 K": [0.00062, 0.0062, 0.061, 0.57]}}, "fermi_level_below_the_valence_band_top_eV": {"300 K": [-0.18, -0.12, -0.06, 0.0], "600 K": [-0.42, -0.3, -0.18, -0.05], "900 K": [-0.67, -0.49, -0.31, -0.12]}, "conductivity_mass_in_electron_masses": {"300 K": [11, 11, 11, 14], "600 K": [22, 22, 22, 24], "900 K": [32, 32, 32, 35]}, "seebeck_mass_in_electron_masses": {"300 K": [7.3, 7.3, 7.3, 6.6], "600 K": [5.8, 5.8, 5.8, 5.5], "900 K": [5.0, 5.0, 5.0, 4.8]}, "highest_power_factor_over_relaxation_time_1e10_W_per_m_K2_s": {"300 K": 5.5, "600 K": 5.4, "900 K": 5.0}, "doping_at_that_power_factor_per_cm3": {"300 K": 7e+20, "600 K": 1e+21, "900 K": 1e+21}, "seebeck_coefficient_at_that_power_factor_microvolt_per_K": {"300 K": 190, "600 K": 215, "900 K": 247}, "gap_of_these_bands_eV": 5.94}, "structure": {"cell": {"a": 16.918, "b": 7.57, "c": 11.626, "beta": 131.61}, "sites": [["Mg", "4e", 0, 0.012, 0.25], ["Al", "8f", 0.0896, 0.2556, 0.0349], ["Cl", "8f", 0.07, 0.2275, 0.6858], ["Cl", "8f", 0.0897, 0.2496, 0.2219], ["Cl", "8f", 0.1598, 0.0185, 0.0291], ["Cl", "8f", 0.1631, 0.4882, 0.0504]], "relaxed_in": "r²SCAN+rVV10", "starting_structure": "a calculated one from the Materials Project"}, "ground_state": {"method": "r²SCAN+rVV10", "program": "dft", "energy_above_hull_meV_per_atom": 20, "magnetic_order": "none"}, "notes_on_the_results": {"notes": ["The holes are so heavy that they may hop rather than move in bands, which the calculation assumes.", "The bands have a gap of 5.94 eV, against a gap of 5.95 eV without spin–orbit coupling.", "Within 0.3 eV of their top, the valence bands have maxima at Γ (one valley), at a point near k = (0.13, 0.1, −0.17) (one valley, 0.03 eV lower), at Γ (one valley, 0.07 eV lower), at Γ (one valley, 0.10 eV lower) and further off at other points. Here k is in the reciprocal axes of the conventional cell. Valleys with a barrier of under 15 meV between them count as one.", "The highest power factor is sought among the dopings of 10¹⁷ to 10²¹ per cm³ that give the coefficient the carriers' own sign, and leave the Fermi level within 0.5 eV of the gap. At 600 and 900 K it is still rising at one of those limits.", "The remaining notes are on the crystal's structure and ground state.", "Learned potentials relaxed some other structures of this formula and put them higher, and DFT didn't calculate them, so one may still be lower."]}, "run_times": {"this_property": ["r²SCAN single point (22 atoms, 18 k-points): 14 s on 4 vCPUs (AMD EPYC).", "r²SCAN single point (22 atoms, 75 k-points): 11 s on 16 vCPUs (AMD EPYC).", "r²SCAN single point with band energies, 3 runs (22 atoms, 18 k-points): from 10 s (bands at 20 k-points) to 11 s (bands at 47 k-points) on 16 vCPUs (AMD EPYC), summing to 31 s.", "r²SCAN+SOC single point with band energies, 3 runs (22 atoms, 18 k-points): from 57 s (bands at 24 k-points) to 89 s (bands at 74 k-points) on 16 vCPUs (Intel Xeon), summing to 3.4 min.", "BoltzTraP2, band interpolation and Boltzmann transport (22 atoms, 24 bands, 114 irreducible k-points): 5 s on 4 vCPUs (Intel Xeon).", "BoltzTraP2, band interpolation and search for valleys (22 atoms, 24 bands, 114 irreducible k-points): 2 s on 4 vCPUs (Intel Xeon).", "Together these used 67 vCPU-minutes."]}}